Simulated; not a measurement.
{"formula": "ZrCoZn4", "space_group": "Pmma", "property": "orbital make-up of the electronic states", "method": {"name": "r²SCAN, with Löwdin's projections of the states", "program": "our DFT code", "known_error": "In our tests on 61 crystals, our DFT code and VASP agreed within 0.05 eV on a centre and 1 point on a share nine times in ten, but another choice of orbitals often changes a share by 10 to 60% of itself, and typically moves a centre by 0.1 eV, or by 0.3 for an early metal's d and 0.7 for a metal's p."}, "notes": ["Our DFT code projects the states on free atoms' orbitals, made orthogonal by Löwdin's method, and our own script averages over energy, so counts and shares are approximate.", "A shell's centre is the mean energy of the middle 80% of its filled states, over all its element's atoms, and its marks are the means around their 10% and 90% points. Its count includes its share of the bonds, so a formally empty shell has one too.", "In our tests against measurement (in arXiv:1505.05245 and arXiv:2007.11150), r²SCAN put the d states of Zn and Cd 1.6 to 3.2 eV too high.", "Energies are from the Fermi level, and states are counted down to −12 eV, or −17 for Zr 4d and Zn 3d. A shell may have gaps between its marks, so its centre is a mean and needn't be a level. Weight in a distant band can pull a mark far out, and the centre too.", "Densities of states are of both spins, and are converged to about 5%, except beside narrow peaks and in dips. Those at the Fermi level are averaged over about 0.1 eV, so beside a steep edge they take in its tail.", "The rest of the states lies in shells that aren't named, such as most elements' outer s, or in no orbital, as between the atoms. Most metals' empty p shells aren't projected on, so their neighbours' counts and shares take in part of that weight.", "The remaining notes are on the crystal's structure and ground state.", "r²SCAN puts the magnetic metals Cr, Fe and Co too low in energy beside many of their compounds, so one that has been made can seem unstable, most of all where that element is among its competing phases.", "r²SCAN can give a metal moments that are too large, or that the real one lacks, and can choose the wrong order."], "structure": {"cell": {"a": 6.791, "b": 4.043, "c": 6.499}, "sites": [["Zr", "2e", 0.25, 0, 0.385], ["Co", "2e", 0.25, 0, 0.7569], ["Zn", "2a", 0, 0, 0], ["Zn", "2f", 0.25, 0.5, 0.0448], ["Zn", "4j", 0.0562, 0.5, 0.6865]], "relaxed_in": "r²SCAN", "starting_structure": "a calculated one from the Alexandria database"}, "values": {"filled_shells": {"Zr 4d": {"electrons_per_atom": 3.6, "centre_eV": -2.02, "lower_mark_eV": -5.5, "upper_mark_eV": -0.5}, "Co 3d": {"electrons_per_atom": 8.1, "centre_eV": -1.84, "lower_mark_eV": -3.3, "upper_mark_eV": -0.7}, "Zn 3d": {"electrons_per_atom": 10.0, "centre_eV": -7.46, "lower_mark_eV": -8.0, "upper_mark_eV": -6.9}}, "states_at_the_fermi_level_per_eV_per_atom": 0.39, "mean_states_per_eV_per_atom_in_ranges_from_the_fermi_level": {"−1.5 to 0 eV": 0.65, "−0.3 to 0 eV": 0.36, "0 to 0.3 eV": 0.5, "0 to 1.5 eV": 0.4}, "shares_at_the_fermi_level_percent": {"Co 3d": 33, "Zr 4d": 28, "Zn 3d": 2, "the rest": 38}, "states_at_the_fermi_level_per_eV_per_atom_of_its_element": {"Zr 4d": 0.65, "Co 3d": 0.76, "Zn 3d": 0.009}}, "ground_state": {"method": "r²SCAN", "program": "our DFT code", "energy_above_hull_meV_per_atom": 58, "magnetic_order": "antiferromagnetic"}, "notes_on_the_results": {"notes": ["Within 1.5 eV of the Fermi level the density of states, per eV and atom and averaged over about 0.1 eV, is highest (1.12) at the lower end of that range. Within 1.5 eV of the Fermi level it is lowest (0.21) at +1.10 eV."]}, "run_times": {"this_property": ["Our DFT code, r²SCAN single point with density of states (24 atoms, 150 k-points, 10×10×10 k-mesh for the density of states, spin-polarised): 8.0 min on 16 vCPUs (AMD EPYC)."]}}